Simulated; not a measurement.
{"formula": "Gd2ZrO5", "space_group": "Cmcm", "property": "phonon spectrum", "method": {"name": "harmonic phonons by finite displacements in r²SCAN", "program": "The DFT code for the forces and phonopy 4.13 for the interpolation, with our own scripts for the force constants and sums", "known_error": "In our tests of r²SCAN on magnetic insulators, mostly with a U, the highest optical frequency at Γ, without any longitudinal shift, was typically 1% from the measured one and at worst 35% (17 crystals), and the entropy, which lacks the spins' part, up to 22% too low (4)."}, "notes": ["The force constants are from frozen waves at 12 distinct wavevectors, on a superlattice that is at least 16 Å across.", "The LO–TO splitting is from Born charges and ε∞ found by perturbation theory with PBEsol, on the crystal as relaxed in PBEsol, so the longitudinal modes and the highest frequency are less sure than the rest.", "The optical frequencies at Γ are without the shift of the longitudinal modes.", "The sums over the modes are given whether or not the crystal survives to each temperature, and leave out anharmonicity, thermal expansion and the spins' part.", "An instability between the calculated wavevectors could be missed, as could a weak one to a uniform strain.", "The Debye temperature is that of a Debye spectrum with the same mean frequency, and can lie far from the usual one, which rests on the sound waves.", "Wavevectors q are in the reciprocal axes of the conventional cell. After ≡ comes the shortest equivalent one.", "The remaining notes are on the crystal's structure and ground state.", "The gap in r²SCAN is typically 20 to 30% too narrow, by our tests.", "r²SCAN can choose the wrong magnetic order, or give one to a crystal that really has none."], "caution": "Some of these results are doubtful; see the notes after them.", "values": {"has_imaginary_modes": false, "highest_frequency_cm-1": 741, "optical_frequencies_at_gamma_cm-1": [82, 83, 84, 102, 111, 114, 126, 128, 133, 140, 144, 164, 182, 185, 201, 210, 210, 223, 238, 252, 281, 315, 321, 324, 360, 366, 366, 376, 378, 400, 405, 408, 444, 451, 454, 462, 470, 504, 514, 530, 535, 565, 677, 677, 689], "highest_longitudinal_frequency_at_gamma_cm-1": 741, "frequencies_at_zone_boundary_cm-1": {"q = (1, 0, 0) ≡ (0, 1, 0)": [27, 65, 78, 93, 102, 103, 105, 107, 110, 118, 120, 123, 134, 165, 175, 181, 182, 184, 201, 217, 220, 223, 288, 291, 295, 297, 329, 353, 366, 378, 379, 401, 404, 418, 427, 438, 449, 469, 481, 503, 513, 521, 535, 556, 583, 621, 719, 733], "q = (0, 0, 1/2)": [46, 46, 46, 46, 91, 91, 110, 110, 115, 115, 129, 129, 148, 148, 148, 148, 201, 201, 223, 223, 232, 232, 269, 269, 320, 320, 372, 372, 372, 372, 378, 378, 409, 409, 443, 443, 456, 456, 483, 483, 522, 522, 529, 529, 670, 670, 686, 686], "q = (1, 0, 1/2) ≡ (0, 1, 1/2)": [54, 54, 81, 81, 95, 95, 108, 108, 117, 117, 127, 127, 147, 147, 169, 169, 188, 188, 208, 208, 228, 228, 286, 286, 297, 297, 356, 356, 372, 372, 372, 372, 406, 406, 443, 443, 464, 464, 483, 483, 528, 528, 536, 536, 604, 604, 725, 725], "q = (1/2, 1/2, 0)": [78, 82, 99, 108, 111, 120, 132, 136, 139, 148, 157, 166, 168, 192, 209, 218, 227, 248, 251, 259, 265, 268, 269, 298, 301, 311, 314, 326, 334, 340, 349, 349, 352, 356, 413, 419, 443, 444, 499, 516, 521, 542, 606, 613, 621, 650, 698, 708], "q = (1/2, 1/2, 1/2)": [88, 88, 99, 99, 113, 113, 135, 135, 149, 149, 166, 166, 172, 172, 206, 206, 238, 238, 249, 249, 266, 266, 295, 295, 311, 311, 320, 320, 331, 331, 341, 341, 364, 364, 418, 418, 442, 442, 504, 504, 535, 535, 608, 608, 636, 636, 704, 704]}, "dispersion_cm-1": {"(ζ, 0, 0)": {"ζ = 0": [0, 0, 0, 82, 83, 84, 102, 111, 114, 126, 133, 134, 140, 144, 164, 182, 185, 201, 210, 217, 223, 238, 252, 281, 315, 321, 324, 360, 366, 376, 378, 400, 405, 408, 444, 451, 454, 462, 470, 499, 504, 530, 535, 565, 627, 677, 677, 689], "ζ = 1/2*": [83, 90, 98, 107, 109, 120, 124, 134, 137, 148, 153, 167, 169, 192, 217, 223, 223, 246, 259, 259, 260, 270, 270, 294, 296, 309, 320, 322, 333, 342, 342, 348, 353, 358, 412, 420, 443, 444, 499, 516, 521, 542, 605, 613, 620, 649, 698, 707], "ζ = 1": [27, 65, 78, 93, 102, 103, 105, 107, 110, 118, 120, 123, 134, 165, 175, 181, 182, 184, 201, 217, 220, 223, 288, 291, 295, 297, 329, 353, 366, 378, 379, 401, 404, 418, 427, 438, 449, 469, 481, 503, 513, 521, 535, 556, 583, 621, 719, 733]}, "(0, ζ, 0)": {"ζ = 0": [0, 0, 0, 82, 83, 84, 102, 111, 114, 126, 128, 133, 140, 144, 164, 182, 185, 205, 210, 210, 223, 238, 252, 290, 315, 321, 324, 360, 366, 376, 378, 379, 400, 405, 444, 451, 454, 462, 470, 504, 514, 528, 535, 558, 565, 677, 689, 741], "ζ = 1/2*": [35, 43, 81, 88, 92, 93, 101, 105, 115, 120, 123, 123, 130, 161, 166, 174, 185, 204, 212, 213, 223, 224, 270, 284, 304, 309, 331, 356, 369, 377, 379, 392, 406, 407, 434, 447, 449, 470, 474, 504, 514, 525, 537, 556, 571, 651, 701, 741], "ζ = 1": [27, 65, 78, 93, 102, 103, 105, 107, 110, 118, 120, 123, 134, 165, 175, 181, 182, 184, 201, 217, 220, 223, 288, 291, 295, 297, 329, 353, 366, 378, 379, 401, 404, 418, 427, 438, 449, 469, 481, 503, 513, 521, 535, 556, 583, 621, 719, 733]}, "(0, 0, ζ)": {"ζ = 0": [0, 0, 0, 82, 83, 84, 102, 111, 114, 126, 128, 133, 140, 144, 164, 182, 185, 201, 210, 210, 238, 240, 258, 281, 321, 324, 360, 366, 366, 376, 378, 396, 400, 408, 444, 451, 454, 456, 470, 504, 507, 514, 530, 535, 655, 677, 677, 689], "ζ = 1/4*": [23, 24, 48, 66, 69, 98, 106, 118, 121, 123, 125, 125, 140, 140, 158, 169, 191, 207, 210, 219, 233, 238, 261, 278, 321, 322, 363, 368, 371, 376, 376, 386, 407, 408, 444, 447, 452, 458, 474, 495, 512, 521, 528, 534, 660, 675, 681, 688], "ζ = 1/2": [46, 46, 46, 46, 91, 91, 110, 110, 115, 115, 129, 129, 148, 148, 148, 148, 201, 201, 223, 223, 232, 232, 269, 269, 320, 320, 372, 372, 372, 372, 378, 378, 409, 409, 443, 443, 456, 456, 483, 483, 522, 522, 529, 529, 670, 670, 686, 686]}}, "density_of_states": {"bin_width_cm-1": 40, "percent_of_modes": [0, 3, 11, 12, 6, 8, 7, 6, 8, 7, 4, 6, 5, 3, 2, 4, 1, 4, 1]}, "mean_frequency_cm-1": 314, "mean_frequency_by_element_cm-1": {"Gd": 147, "Zr": 224, "O": 399}, "debye_temperature_of_the_mean_frequency_K": 603, "widest_gap_cm-1": 0, "zero_point_energy_meV_per_atom": 58.5, "vibrational_free_energy_meV_per_atom": {"50 K": 58, "100 K": 56, "200 K": 46, "298 K": 27, "600 K": -69, "1000 K": -251}, "vibrational_entropy_J_per_K_mol_atoms": {"50 K": 1.6, "100 K": 5.8, "200 K": 14.7, "298 K": 22.1, "600 K": 37.5, "1000 K": 49.8}, "isochoric_heat_capacity_J_per_K_mol_atoms": {"50 K": 3.6, "100 K": 9.1, "200 K": 16.5, "298 K": 20.1, "600 K": 23.5, "1000 K": 24.4}, "isochoric_specific_heat_at_298_K_J_per_g_K": 0.331, "mean_on_site_force_constant_N_per_m": {"Gd": 260, "Zr": 337, "O": 175}, "rms_displacement_along_one_axis_at_298_K_Å": null, "rms_displacement_along_one_axis_at_0_K_Å": null, "rms_displacement_by_axis_at_298_K_Å": null}, "structure": {"cell": {"a": 4.135, "b": 11.406, "c": 10.972}, "sites": [["Gd", "8f", 0, 0.1397, 0.0674], ["Zr", "4c", 0, 0.8252, 0.25], ["O", "4c", 0, 0.2671, 0.25], ["O", "8f", 0, 0.049, 0.6193], ["O", "8f", 0, 0.2884, 0.5883]], "relaxed_in": "r²SCAN", "starting_structure": "a calculated one, made by putting other elements into a structure from the Materials Project or the Crystallography Open Database and relaxing it with the learned potential PET-OMat"}, "ground_state": {"method": "r²SCAN", "program": "dft", "energy_above_hull_meV_per_atom": 54, "magnetic_order": "antiferromagnetic"}, "notes_on_the_results": {"notes": ["No mode is imaginary at the wavevectors that were calculated. Between them the interpolation dips to 14i cm⁻¹ in a few modes, which is probably its own error.", "The zone's boundary is listed only where a wave doubles the cell. The softest mode there has 66% of its kinetic energy on Gd, 20% on Zr and 14% on O, and moves the atoms mostly along a.", "The spectrum has no gap wider than 6 cm⁻¹.", "The displacements are unsettled and may be far off, and the sums at 50 to 200 K are less sure than the rest, since they rest on the longest waves, which the interpolation makes too soft.", "The forces are those of its calculated antiferromagnetic order at 0 K.", "The dispersion's lines are in the reciprocal axes of the conventional cell, and run from Γ up to the wave that doubles the primitive cell. A point with * is interpolated, which is least sure for the lowest branches, and can make a real mode imaginary. At ζ = 0 the longitudinal modes have their shift for that direction. Here the interpolation may well make the lowest modes too soft."]}, "run_times": {"this_property": ["r²SCAN single point (16 atoms, 48 k-points, spin-polarised): 32 s on 4 vCPUs (AMD EPYC).", "r²SCAN single point, 40 runs (spin-polarised): from 19 s (16 atoms, 48 k-points) to 61 s (32 atoms, 24 k-points) on 16 vCPUs (AMD EPYC), summing to 25 min.", "r²SCAN single point, 83 runs (spin-polarised): from 36 s (32 atoms, 24 k-points) to 5.9 min (96 atoms, 8 k-points) on 16 vCPUs, summing to 2.9 h.", "PBEsol single point, 2 runs (16 atoms, spin-polarised): 33 s (48 k-points) and 53 s (180 k-points) on 4 vCPUs (AMD EPYC).", "PBEsol relaxation (16 atoms, 48 k-points, spin-polarised, 6 steps): 15 s on 16 vCPUs (AMD EPYC).", "PBEsol single point with band energies, 2 runs (16 atoms, 180 k-points, spin-polarised): 19 s (bands at 13 k-points) and 29 s (bands at 67 k-points) on 16 vCPUs (AMD EPYC).", "PBEsol DFPT permittivity and Born charges with their ground state (16 atoms, 48 k-points, spin-polarised): 2.6 min on 16 vCPUs (AMD EPYC).", "phonopy, phonon spectrum and thermal properties from given force constants (16 atoms): 5 s on 4 vCPUs (AMD EPYC).", "phonopy, phonon density of states from given force constants (16 atoms): 3 s on 4 vCPUs (AMD EPYC).", "phonopy, phonon dispersion from given force constants (16 atoms): 2 s on 4 vCPUs (AMD EPYC).", "Together these used 54 vCPU-hours."]}}